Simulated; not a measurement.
{"formula": "BaAuScS3", "space_group": "P2_1/m", "property": "relaxed structure and formation energy", "method": {"name": "r²SCAN", "program": "dft", "known_error": "On compounds other than oxides and halides in our tests, it missed measured formation enthalpies by 0.06 eV per atom and volumes by 1.6% on average. Its competing phases and elements may have used any of our builds. Put on one zero, their energies agreed within 0.13 meV per atom in nine of ten, but about one magnetic run in fifty ended in another state."}, "notes": ["The values with spin–orbit coupling rest on a further run, with no atom moved. All the others leave it out.", "The hull is built from a list of measured and predicted phases of these elements, in the same method. Most of those were relaxed by a learned potential and then loosely by DFT, which in a few left the potential's cell as it was.", "In our tests the cohesive energies of 22 transition metals missed by 0.4 eV per atom on average, and a compound carries its elements' errors in proportion.", "A label such as S1 counts that element's sites, in the structure's order.", "The formation energy is relative to bcc Ba, fcc Au, hcp Sc (ferromagnetic in r²SCAN, unlike the real metal; the moments lower that metal by about 40 meV per Sc atom) and orthorhombic S₈.", "Our list of phases has no other structure of this formula, so none was compared.", "Its two gaps alone don't show whether spin–orbit coupling has inverted the bands."], "caution": "Some of these results are doubtful; see the notes after them.", "values": {"formation_energy_eV_per_atom": -1.706, "energy_above_hull_meV_per_atom": 102, "cohesive_energy_eV_per_atom": 4.76, "band_gap_eV": 0.25, "gap_is_direct": true, "least_direct_gap_eV": 0.25, "density_g_per_cm3": 5.67, "volume_Å3_per_atom": 23.22, "magnetic_order": "none", "formation_energy_with_spin_orbit_eV_per_atom": -1.704, "band_gap_with_spin_orbit_eV": 0.21, "least_direct_gap_with_spin_orbit_eV": 0.21, "dimensions_of_bonding": 3, "is_polar": false, "nearest_neighbours_Å": {"Au–S": 2.5, "Sc–S": 2.56, "Ba–S": 3.12}, "neighbours": {"Ba": "8 S (7 at 3.12 to 3.40 and 1 at 3.82 Å) and 1 Au at 3.42 Å", "Au": "4 S (2 at 2.50, 1 at 2.53 and 1 at 3.14 Å), 2 Au at 2.88 Å and 2 Sc at 3.12 Å [1 more S at 3.60 Å]", "Sc": "6 S at 2.56 to 2.67 Å and 2 Au at 3.12 Å [ScS₆ octahedron, angles 83 to 101°]", "S1": "1 Au at 2.53 Å, 2 Sc at 2.67 Å and 3 Ba (2 at 3.23 and 1 at 3.40 Å)", "S2": "3 Sc (1 at 2.56 and 2 at 2.65 Å) and 2 Ba at 3.12 Å", "S3": "3 Au (2 at 2.50 and 1 at 3.14 Å), 1 Sc at 2.63 Å and 3 Ba (2 at 3.26 and 1 at 3.82 Å)"}, "shortest_distances_of_other_pairs_Å": {"Sc–Sc": 3.9, "Ba–Ba": 3.96}, "lowest_mixture_of_other_formulas": [{"formula": "BaSc2S4", "space_group": "Pnma", "share_of_atoms": 0.583, "formation_energy_eV_per_atom": -2.314, "structure_is_by_analogy": true}, {"formula": "BaAu2S2", "space_group": "I4_1/amd", "share_of_atoms": 0.417, "formation_energy_eV_per_atom": -1.099}], "energy_above_that_mixture_meV_per_atom": 102}, "structure": {"cell": {"a": 8.078, "b": 3.964, "c": 9.141, "beta": 107.84}, "sites": [["Ba", "2e", 0.2206, 0.25, 0.2515], ["Au", "2e", 0.1189, 0.25, 0.5879], ["Sc", "2e", 0.6764, 0.25, 0.1566], ["S", "2e", 0.1093, 0.25, 0.8617], ["S", "2e", 0.5473, 0.25, 0.863], ["S", "2e", 0.7112, 0.25, 0.4526]], "relaxed_in": "r²SCAN", "before_relaxation": {"source": "a calculated one from the Open Quantum Materials Database", "space_group": "P2_1/m", "cell": {"a": 7.947, "b": 3.985, "c": 9.322, "beta": 107.87}, "sites": [["Ba", "2e", 0.2314, 0.25, 0.2647], ["Au", "2e", 0.1149, 0.25, 0.5983], ["Sc", "2e", 0.6802, 0.25, 0.1541], ["S", "2e", 0.1009, 0.25, 0.8626], ["S", "2e", 0.5486, 0.25, 0.8664], ["S", "2e", 0.7088, 0.25, 0.4462]]}}, "notes_on_the_results": {"notes": ["DFT reaches this structure both by itself and after a learned potential has taken the relaxation's first steps. No distortion of lower symmetry was looked for, except any that an order of spins or orbitals brings, so the crystal may be unstable against one.", "With a gap as narrow as this crystal's, r²SCAN can put the wrong valley lowest, as it does in Ge.", "Through its 8 S, Ba shares faces with 2 Ba and 1 Sc, edges with 4 Ba, 3 Au and 3 Sc, and corners with 6 Au and 6 Sc. Through its 4 S, Au shares edges with 3 Ba, 2 Au and 2 Sc, and corners with 6 Ba, 2 Au (Au–S–Au 105°) and 1 Sc. Through its 6 S, Sc shares a face with 1 Ba, edges with 3 Ba, 2 Au and 4 Sc, and corners with 6 Ba and 1 Au.", "No moments survive from a start with parallel spins.", "The band gap is direct, at Γ.", "In r²SCAN, a gap as narrow as this crystal's is often half the real one, or less."]}, "run_times": {"relaxation_and_ground_state": ["The learned potential PET-MAD, first guess at the structure, which DFT may not use (12 atoms): 17 s on 4 vCPUs (AMD EPYC).", "r²SCAN single point, 6 runs (12 atoms): from 8 s (48 k-points, light settings) to 17 s (144 k-points) on 4 vCPUs (AMD EPYC), summing to 80 s.", "r²SCAN single point, 2 runs (12 atoms, 192 k-points): 9 to 10 s each on 16 vCPUs (AMD EPYC).", "r²SCAN relaxation (12 atoms, 144 k-points, 6 steps): 18 s on 16 vCPUs (AMD EPYC).", "r²SCAN relaxation (12 atoms, 36 k-points, 5 steps): 20 s on 4 vCPUs (AMD EPYC).", "r²SCAN single point with band energies (12 atoms, 80 k-points, bands at 141 k-points): 15 s on 16 vCPUs (AMD EPYC).", "r²SCAN single point with band energies (12 atoms, 80 k-points, bands at 22 k-points): 17 s on 4 vCPUs (AMD EPYC).", "r²SCAN+SOC single point with band energies, 2 runs (12 atoms, 48 k-points): 13 s (bands at 12 k-points) and 16 s (with a search for the band edges over many further k-points) on 16 vCPUs (AMD EPYC).", "Together these used 31 vCPU-minutes."]}}